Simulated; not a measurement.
{"formula": "Li2UNp2S6", "space_group": "C2/m", "property": "magnetic ground state among collinear orders", "method": {"name": "r²SCAN", "program": "dft", "known_error": "On compounds of Ce, Yb and the actinides in our tests, it told rightly whether a magnet has a net moment or is an antiferromagnet in 29 of 41, and gave moments to 30 of 43 that have no magnetic order."}, "notes": ["The moments are spins alone, and a site's is that within a sphere whose radius is about 0.4 of its atom's shortest bond.", "A label such as S1 counts that element's sites, in the structure's order.", "The values with spin–orbit coupling rest on a further run, with no atom moved and the spins started along c. All the others leave it out. A small change in an actinide's spin doesn't show that the coupling matters little.", "A partly filled 5f shell has several states in r²SCAN, and a calculation can end in one that is up to 0.1 eV per atom above the lowest, with another gap and another ranking of the magnetic orders.", "The moments on uranium and neptunium are the spins alone, without the orbital moment, which opposes the spin and is usually as large or larger. The real moments on uranium and neptunium, and their order, may be quite different, or they may vanish.", "r²SCAN puts the filled 5f levels of uranium and neptunium too high and the empty ones too low, so the real gap may be much wider than r²SCAN's."], "caution": "Some of these results are doubtful; see the notes after them.", "values": {"magnetic_order": "ferromagnetic", "kind_of_order_is_decided_in_this_method": false, "net_moment_μB_per_formula_unit": 10.0, "magnetisation_T": 0.45, "site_moments_μB": {"U": 2.06, "Np": 3.55, "S1": -0.06, "S2": -0.05}, "with_spin_orbit": {"sizes_of_spin_moments_μB": {"U": 1.95, "Np": 3.4}, "net_spin_moment_μB_per_formula_unit": 9.64}, "without_it_on_the_same_k_points": {"sizes_of_spin_moments_μB": {"U": 2.06, "Np": 3.55}, "net_spin_moment_μB_per_formula_unit": 10.0}, "list_of_orders_from_another_structure_or_filling": [{"order": "spins opposed in all of the Np–Np pairs at 3.96 Å, half at 4.08 Å and none of the U–U pairs at 6.51 Å", "energy_meV_per_magnetic_atom": -85}, {"order": "spins opposed in all of the Np–Np pairs at 3.96 Å, half at 4.08 Å and all of the U–U pairs at 6.51 Å", "energy_meV_per_magnetic_atom": -85}, {"order": "spins opposed in all of the Np–Np pairs at 3.96 Å and none at 4.08 Å", "energy_meV_per_magnetic_atom": -79}, {"order": "Np opposed to U", "energy_meV_per_magnetic_atom": -20}, {"order": "parallel spins", "energy_meV_per_magnetic_atom": 0}]}, "structure": {"cell": {"a": 7.024, "b": 12.158, "c": 6.503, "beta": 110.22}, "sites": [["Li", "4g", 0, 0.1656, 0], ["U", "2c", 0, 0, 0.5], ["Np", "4h", 0, 0.3358, 0.5], ["S", "4i", 0.2376, 0, 0.2537], ["S", "8j", 0.2377, 0.1679, 0.7435]], "relaxed_in": "r²SCAN", "starting_structure": "a calculated one from the Alexandria database"}, "ground_state": {"method": "r²SCAN", "program": "dft", "energy_above_hull_meV_per_atom": 52}, "notes_on_the_results": {"notes": ["By their coarse meshes of k-points, the list's energies can be several meV off.", "The magnetic order is undecided, since an order that lay near or below parallel spins in rougher runs has no final run on this structure. The values are for the lowest that has one.", "This is the lowest state found from 14 collinear starts. The list's distances and energies, per U or Np atom, are from rougher runs with fewer k-points, on the structure to which parallel spins first relaxed. With the two compared states relaxed and with the full k-points, the best other state (spins opposed in all of the Np–Np pairs at 3.96 Å, half at 4.08 Å and all of U–U at 6.51 Å) lies 22 meV per U or Np atom higher. The list leaves out further states, from −79 up.", "Parallel spins gain 117 meV per U or Np atom by a distortion that changes the crystal's symmetry, to which an opposed order led. Much of that gain may come from another filling of the f orbitals, and not from the atoms' moves.", "A distortion to a lower symmetry shifts atoms by up to 0.05 Å, which is averaged out in the structure that is given. Before that averaging, U has 6 S (2 at 2.68, 2 at 2.74 and 2 at 2.78 Å).", "Another order, which lay 52 meV per U or Np atom below parallel spins in the rougher runs, has no final run on this state's structure. So their lead may be smaller.", "The list is from before parallel spins gained 117 meV per U or Np atom, so its differences hold much of that gain, and aren't couplings of the spins."]}}